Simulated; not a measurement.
{"film": "amorphous InGaZnO₄ of low density (5.24 g/cm³)", "atoms_in_a_cell": {"In": 24, "Ga": 24, "Zn": 24, "O": 96}, "method": "Plane-wave PAW calculations in our DFT code, on periodic amorphous cells of about 72 metal atoms, which a learned potential quenched and r²SCAN relaxed. The other methods are single points there, and the nuclei are at rest. DD-PBE0 has 1/ε∞ of exact exchange, and HISS is a double range-separated hybrid. DD-RSH-CAM has Thomas and Fermi's range here, counting the d shells, which isn't fitted to ε(q) as the published method's is. In the gaps that share is 0.307 and that range 1.26 Å⁻¹, while for ε∞ DD-PBE0's share is 1.11 over r²SCAN's ε∞ of the cell. The structures are from the one k-point (¼, ¼, ¼), and the levels and masses from a 2×2×2 mesh that includes Γ. Permittivities are by perturbation theory, with the field on a shifted 2×2×2 mesh. The middle of the smooth cutoff is at 540 eV, or 510 in the hybrids and 570 in TASK, and the ageing's trials were at 330.", "film's_making": "The film is modelled by 8 cubic, periodic and stoichiometric cells of 168 atoms, with no surface and no hydrogen of their own. A learned potential cooled each from a melt, at 10 K/ps from 1,900 to 700 K, in a swollen box that it then released, which left it less dense, with wider voids. r²SCAN relaxed the cells to zero pressure, though a cube keeps a shear stress of about 1 GPa, and aged them: it put a vacancy (neutral, and +2) or a proton at each O, or a hydride beside each metal atom, relaxed, undid that and relaxed again, and kept any form that was over 0.04 eV lower with no O–O or metal–metal bond. A wider search can still find lower ones. A sputtered or ALD film isn't made so, and its structure may differ.", "definitions": "The gap is from the highest filled level to the lowest empty one. The former is a localised tail state, so it isn't a Tauc gap. An edge's zero is the electrostatic potential within 0.5 Å of the O nuclei, less the free atom's, as a mean. It depends on the PAW datasets, so only changes between films in one method mean anything. Those aren't band offsets, since the zero moves with O's neighbours, as a core level does. The mass is the mean of three at the conduction band's minimum, with no carriers. The ions' part is harmonic and at fixed strain, and one soft mode can raise it greatly, so a film's is its cells' median. A metal atom is bonded to each O within 2.65 Å for In, 2.4 for Ga and 2.5 for Zn. The number of atoms that a state is spread over is the inverse of the sum of their shares' squares. Bragg strength is the mean of the three largest |⟨exp(ik·r)⟩|², and crystal-like atoms are counted by Steinhardt's q₆, each for the more ordered of the cations and the anions. A cell that passed 0.35 or 25% was dropped.", "known_errors": "In one cell of InGaZnO₄, Γ alone gave gaps within 0.05 eV (1.1%) of this mesh's in r²SCAN, TASK, HSE06, PBE0, DD-RSH-CAM and G₀W₀, and finer meshes raised r²SCAN's ε∞ by 0.4%. G₀W₀'s gap there, at Γ, was 21% wider from HSE06 than from r²SCAN. Before any ageing, eight cells of InGaZnO₄ that were three times as large had mean gaps at Γ 11 ± 4% narrower in r²SCAN and 7 ± 2% in HSE06 than eight of this size (with standard errors). So the gap isn't converged in size, probably since a larger cell holds a deeper tail state. In r²SCAN those cells were 1.3 ± 0.8% denser, and their mean bonds 0.1 to 0.2% longer. For ten cells drawn at random across the films, r²SCAN in VASP (at 600 eV, with its own PAW datasets) gave gaps at Γ 1.2 to 2.7% narrower than our DFT code's, and pressures of 0.8 to 1.1 GPa, which our DFT code's stiffnesses turn into 0.8 to 1.2% more volume. With harder datasets, at 750 eV and Γ alone, one of them had −0.6 GPa.", "lab_check": "Against measured films, r²SCAN's densities of InGaZnO₄, In₂O₃ and Ga₂O₃ were 2.3% off and the peaks of six bond lengths 0.9% (root mean squares), within our bars of 5 and 2%. Ten measured gaps, of eight compositions from In:Ga:Zn 1:0:1 to Ga₂O₃, were compared with the nearest of ours. On average HSE06's were 21% too narrow, which misses our bar of 15%, r²SCAN's 56%, TASK's 25% and those of G₀W₀ on r²SCAN 6%, while HISS's were 8% too wide, DD-PBE0's 9% and DD-RSH-CAM's 34%. A measured gap is an extrapolated onset, which leaves out the tail states that set these. HSE06's changes with composition were off by 18% of the measured changes (0.14 eV), within our bar of 50%. With no bar set, for InGaZnO₄ and Ga₂O₃ the root of DD-PBE0's ε∞ was 3 to 5% under the refractive index at 620 to 980 nm, and that ε∞ with the ions' part was 1 and 10% over the static permittivity. The masses and edges weren't checked.", "cell": 7, "structure_in_r²SCAN": {"cube's_side_Å": 13.4327, "positions_Å": ["In 0.716 12.261 7.243", "In 9.621 6.358 0.962", "In 12.338 2.236 7.380", "In 4.427 7.402 5.036", "In 5.740 6.995 0.737", "In 1.492 9.934 0.866", "In 2.845 5.262 7.053", "In 4.841 4.897 12.218", "In 13.379 7.121 6.134", "In 4.187 7.400 9.017", "In 6.966 11.768 3.629", "In 2.485 10.691 9.799", "In 8.165 3.996 3.507", "In 12.419 5.374 12.360", "In 7.473 7.037 8.485", "In 12.705 11.165 11.705", "In 9.983 6.602 10.568", "In 0.077 5.798 9.214", "In 4.300 2.162 10.837", "In 13.033 7.240 1.607", "In 4.205 12.629 1.438", "In 2.665 9.766 6.601", "In 9.605 10.106 4.386", "In 7.695 1.254 11.375", "Ga 7.060 11.966 6.490", "Ga 1.983 12.897 12.307", "Ga 0.984 3.963 1.633", "Ga 9.557 0.201 6.606", "Ga 1.076 2.610 12.009", "Ga 10.970 7.271 3.983", "Ga 7.037 1.780 5.786", "Ga 5.964 1.470 2.691", "Ga 10.100 9.451 9.868", "Ga 3.413 2.058 0.600", "Ga 13.200 9.202 8.940", "Ga 11.057 10.921 7.239", "Ga 4.507 2.142 7.563", "Ga 9.243 11.416 12.192", "Ga 3.826 10.521 3.284", "Ga 0.107 2.007 4.197", "Ga 10.332 2.221 4.706", "Ga 8.470 9.433 1.274", "Ga 9.182 2.172 8.993", "Ga 6.109 8.594 3.083", "Ga 5.059 12.400 11.552", "Ga 12.521 10.115 2.765", "Ga 11.931 3.347 10.083", "Ga 3.639 7.991 12.026", "Zn 2.958 6.601 1.827", "Zn 11.688 4.231 2.581", "Zn 6.614 4.276 9.252", "Zn 0.636 7.896 11.821", "Zn 4.383 13.259 5.029", "Zn 10.953 13.350 9.621", "Zn 1.497 12.237 4.059", "Zn 5.959 4.829 6.186", "Zn 11.933 12.668 4.593", "Zn 2.041 1.879 6.482", "Zn 6.176 10.058 12.387", "Zn 7.193 12.490 0.425", "Zn 2.514 5.138 10.591", "Zn 1.407 8.828 3.866", "Zn 8.353 12.172 9.172", "Zn 2.184 4.502 4.401", "Zn 11.270 8.986 13.093", "Zn 0.374 0.411 9.754", "Zn 7.880 6.971 4.987", "Zn 5.672 10.278 9.003", "Zn 8.842 4.206 11.393", "Zn 7.364 3.850 0.576", "Zn 10.107 7.756 6.936", "Zn 3.610 12.925 8.190", "O 5.855 5.635 8.004", "O 12.859 3.373 11.727", "O 3.337 8.890 10.326", "O 10.320 9.585 6.275", "O 7.699 0.339 6.772", "O 3.066 3.264 7.466", "O 9.918 8.383 0.928", "O 1.134 10.148 8.173", "O 13.205 3.063 2.707", "O 8.510 6.752 6.760", "O 0.860 10.629 3.049", "O 8.316 5.133 1.789", "O 1.710 2.661 4.769", "O 9.095 0.446 9.885", "O 7.218 8.133 1.691", "O 3.261 12.084 11.232", "O 11.284 11.114 3.593", "O 2.240 4.910 2.549", "O 4.705 7.365 2.704", "O 10.936 10.967 12.730", "O 5.618 10.340 2.866", "O 6.992 2.829 2.198", "O 8.384 11.617 5.217", "O 2.404 3.260 10.937", "O 10.025 12.351 7.858", "O 1.777 12.662 9.017", "O 5.996 2.905 6.808", "O 12.524 7.383 13.015", "O 10.138 1.815 7.447", "O 12.085 2.559 5.323", "O 11.207 6.129 2.491", "O 3.281 10.680 1.517", "O 4.395 1.094 9.063", "O 12.800 9.565 1.010", "O 5.429 11.860 13.312", "O 12.407 8.326 3.417", "O 10.191 3.300 3.247", "O 12.181 1.524 9.419", "O 10.135 5.520 12.532", "O 3.042 0.294 0.082", "O 12.344 11.855 6.375", "O 1.528 7.888 2.177", "O 1.024 0.830 11.555", "O 3.833 6.258 0.142", "O 8.526 2.607 5.131", "O 5.933 1.099 4.484", "O 8.064 2.905 12.505", "O 2.231 6.016 8.829", "O 3.708 0.706 6.574", "O 7.499 2.577 9.514", "O 5.692 0.677 11.498", "O 0.914 11.541 12.901", "O 5.674 11.832 5.339", "O 0.974 8.778 5.685", "O 3.625 7.855 6.991", "O 1.192 5.521 5.797", "O 11.710 5.474 10.312", "O 8.463 10.597 2.667", "O 11.531 10.001 8.785", "O 3.965 6.441 10.949", "O 2.105 11.676 5.843", "O 5.109 3.979 10.377", "O 10.359 0.379 4.972", "O 7.097 11.278 8.120", "O 6.038 11.091 10.752", "O 0.102 0.171 4.032", "O 5.261 8.489 12.761", "O 13.150 5.114 0.937", "O 1.697 2.815 0.369", "O 6.449 13.126 2.110", "O 7.977 10.450 13.232", "O 3.498 12.373 3.512", "O 6.593 5.437 13.132", "O 9.462 7.993 8.922", "O 8.175 5.626 10.070", "O 4.061 5.369 5.357", "O 12.885 3.921 8.527", "O 4.500 2.920 12.892", "O 4.241 1.381 2.080", "O 3.927 10.946 8.191", "O 6.026 8.375 9.049", "O 7.043 5.250 4.679", "O 6.346 8.211 4.844", "O 0.810 6.034 11.206", "O 12.476 12.378 10.111", "O 10.578 8.456 11.311", "O 0.523 0.959 7.205", "O 9.308 8.010 4.008", "O 0.186 9.478 10.726", "O 2.099 8.535 12.866", "O 10.108 3.239 10.169", "O 3.365 9.249 4.505", "O 9.204 10.943 10.409", "O 11.409 6.776 5.697", "O 12.987 7.524 8.204", "O 8.448 13.046 12.559"], "greatest_shear_stress_from_being_held_cubic_GPa": 1.1}, "network_in_r²SCAN": {"percent_of_atoms_by_their_number_of_bonds": {"In": {"4": 17, "5": 58, "6": 25}, "Ga": {"4": 92, "5": 8}, "Zn": {"4": 96, "5": 4}, "O": {"3": 70, "4": 30}}, "bonds'_quartiles_Å": {"In–O": [2.088, 2.135, 2.198], "Ga–O": [1.826, 1.849, 1.874], "Zn–O": [1.938, 1.976, 2.027]}, "percent_of_linked_polyhedra_that_share": {"a corner": 83, "an edge": 17, "a face": 0}, "radius_of_a_cell's_widest_void_to_the_nuclei_Å": 3.5, "Bragg_strength": 0.13, "percent_of_crystal-like_atoms": 3, "mean_Bader_charges_e": {"In": 1.92, "Ga": 1.94, "Zn": 1.32, "O": -1.29}}, "edge_states_in_HSE06": {"highest_filled": {"atoms_that_it_is_spread_over": 5, "percent_on": {"In": 2, "Ga": 1, "Zn": 14, "O": 83}}, "lowest_empty": {"atoms_that_it_is_spread_over": 145, "percent_on": {"In": 23, "Ga": 11, "Zn": 14, "O": 52}}}, "warnings_on_these_values": ["permittivities: soft_polar_mode"], "values": {"gap, in eV": {"r²SCAN": 1.35, "TASK": 2.32, "HSE06": 2.47, "HISS": 3.36, "DD-PBE0": 3.73, "DD-RSH-CAM": 4.52, "G₀W₀ on r²SCAN": 3.03}, "valence edge against a reference at the O atoms, in eV": {"r²SCAN": -10.04, "TASK": -10.5, "HSE06": -10.88, "HISS": -11.89, "DD-PBE0": -11.7, "DD-RSH-CAM": -12.53}, "conduction edge against a reference at the O atoms, in eV": {"r²SCAN": -8.7, "TASK": -8.19, "HSE06": -8.4, "HISS": -8.53, "DD-PBE0": -7.98, "DD-RSH-CAM": -8.01}, "electron's effective mass, in m₀": {"r²SCAN": 0.27, "TASK": 0.337, "HSE06": 0.297}, "optical permittivity ε∞": {"r²SCAN": 3.66, "DD-PBE0": 3.23}, "ions' part of the static permittivity": {"r²SCAN": 6.8}, "density, in g/cm³": {"r²SCAN": 5.16}, "mean In–O bond, in Å": {"r²SCAN": 2.153}, "mean Ga–O bond, in Å": {"r²SCAN": 1.861}, "mean Zn–O bond, in Å": {"r²SCAN": 1.995}, "mean number of bonds of In": {"r²SCAN": 5.08}, "mean number of bonds of Ga": {"r²SCAN": 4.08}, "mean number of bonds of Zn": {"r²SCAN": 4.04}, "mean number of bonds of O": {"r²SCAN": 3.3}}, "ageing_in_r²SCAN": {"trials": 586, "of_which_lowered_the_cell": 7, "lower_forms_taken": 5, "each_cell's_fall_in_energy_eV": [0.74], "like_trials_afterwards_at_random_sites": 24, "falls_of_over_0.04_eV_in_those": []}, "note_on_the_runs": "A run of the ageing, or of its test, holds dozens to hundreds of relaxations, of which only the longest gives the steps and atoms below. A figure in a warning there is one run's.", "run_times": ["anneals by molecular dynamics, and relaxations with a learned potential, and not DFT, 7 runs (168 atoms): 190 to 1,215 s each on one shared H100.", "r²SCAN relaxation of the atoms and the volume, in our DFT code, 3 runs (168 atoms): 13 to 14 s each on one H200.", "r²SCAN relaxations that age the cell, in our DFT code, 3 runs (168 to 169 atoms): 85 to 1,217 s each on one H200.", "permittivities by perturbation theory, in r²SCAN and then DD-PBE0, in our DFT code (168 atoms): 211 s on one H200.", "single points in r²SCAN, TASK, HSE06, HISS, DD-PBE0, DD-RSH-CAM, with the search for lower states, in our DFT code (168 atoms): 224 s on one H200.", "G₀W₀ on r²SCAN, in our DFT code (168 atoms): 46 s on one H200.", "effective masses by perturbation theory, in r²SCAN, TASK and HSE06, in our DFT code (168 atoms): 24 s on one H200.", "r²SCAN relaxations that test the cell's ageing, in our DFT code (167 atoms): 85 s on one H200."]}